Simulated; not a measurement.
{"formula": "ThAu2", "space_group": "P6/mmm", "property": "surface energy and work function", "of": {"face": "(1 0 -1 1)", "termination": "Au, with Th at 0.44 Å beneath it as cut"}, "method": {"name": "r²SCAN on a slab", "program": "dft", "known_error": "In our r²SCAN tests, work functions were 0.2 eV too low on average and up to 0.7 (37 faces of 16 crystals), and five elements' mean surface energies within 21% of measurement; compounds' are untested."}, "notes": ["The slab was started in the crystal's magnetic order, and no other was tried at the face.", "The surface stress is rough: in our test on one face of a metal, it went from 0.8 to 1.9 N/m with the mesh and the thickness.", "The slab is bare and stoichiometric. A learned potential (PET-OMat) chose its cut and starting positions, from which r²SCAN relaxed it. A reconstruction may have been missed, and no other thickness was tried.", "The values leave out spin–orbit coupling."], "structure": {"cell": {"a": 4.78, "c": 3.449}, "sites": [["Th", "1a", 0, 0, 0], ["Au", "2d", "1/3", "2/3", 0.5]], "relaxed_in": "r²SCAN", "starting_structure": "a measured one from the Crystallography Open Database", "slab": {"atoms": 12, "thickness_A": 10.6, "surface_cell": {"a": 4.78, "b": 5.89, "gamma": 66.1}}}, "values": {"surface_energy_J_per_m2": 1.13, "work_function_eV": 3.59, "tensile_surface_stress_averaged_over_directions_N_per_m": 1.0, "outer_atoms_move_out_from_slab_middle_A": {"Au": -0.16}}, "ground_state": {"method": "r²SCAN", "program": "dft", "energy_above_hull_meV_per_atom": 0, "magnetic_order": "none"}, "notes_on_the_results": {"notes": ["The cut breaks 23.3 Th–Au (3.25 Å), 11.6 Au–Au (2.76 to 3.45 Å) and 3.9 Th–Th (3.45 Å) bonds per nm², for the two new faces together."]}, "run_times": {"this_property": ["The learned potential PET-OMat, first guess at the structure, which DFT may not use (3 atoms): 7 s on 4 vCPUs (Intel Xeon).", "The learned potential PET-OMat, screening and relaxations of candidate slabs, 3 runs (at most 96 atoms): from 19 s (1 face) to 88 s (12 faces) on 16 vCPUs, summing to 2.1 min.", "r²SCAN relaxation in a fixed cell, 6 runs (spin-polarised, cell with vacuum): from 36 s (12 atoms, 64 k-points, 5 steps) to 3.9 min (24 atoms, 44 k-points, 5 steps) on 16 vCPUs, summing to 8.9 min.", "r²SCAN single point, 5 runs (spin-polarised, cell with vacuum): from 32 s (12 atoms, 144 k-points) to 8.8 min (24 atoms, 96 k-points) on 16 vCPUs (Intel Xeon), summing to 15 min.", "r²SCAN single point, 5 runs (spin-polarised): from 42 s (3 atoms, 2,736 k-points) to 9.7 min (6 atoms, 1,596 k-points) on 4 vCPUs (Intel Xeon), summing to 25 min.", "r²SCAN single point (24 atoms, 84 k-points, spin-polarised, cell with vacuum): 5 s on one H100 GPU.", "Together these used 8.7 vCPU-hours and 5 s of an H100.", "These runs were for 6 cuts of its faces together."]}}